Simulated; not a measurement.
{"formula": "KLiMg2Br6", "space_group": "C2/c", "property": "relaxed structure and formation energy", "method": {"name": "r²SCAN+rVV10", "program": "dft"}, "notes": ["A learned potential took the relaxation's first steps, and DFT finished it. No distortion of lower symmetry was looked for, except any that an order of spins or orbitals brings, so the crystal may be unstable against one.", "The hull is built from a list of measured and predicted phases of these elements, in the same method. Most of those were relaxed by a learned potential and then loosely by DFT, which in a few left the potential's cell as it was.", "A label such as Br1 counts that element's sites, in the structure's order.", "The formation energy is relative to bcc K, bcc Li, hcp Mg and solid Br₂.", "Our list of phases has no other structure of this formula, so none was compared.", "The gap of a halide in r²SCAN+rVV10 is typically 25 to 35% too narrow, by our tests."], "structure": {"cell": {"a": 14.064, "b": 12.503, "c": 7.814, "beta": 111.47}, "sites": [["K", "4e", 0, 0.148, 0.25], ["Li", "4e", 0, 0.8122, 0.25], ["Mg", "8f", 0.1894, 0.4299, 0.2033], ["Br", "8f", 0.127, 0.2603, 0.0402], ["Br", "8f", 0.1207, 0.0622, 0.6628], ["Br", "8f", 0.1285, 0.4182, 0.4742]], "relaxed_in": "r²SCAN+rVV10", "before_relaxation": {"source": "a calculated one from the Alexandria database", "space_group": "C2/c", "cell": {"a": 14.18, "b": 13.916, "c": 7.879, "beta": 110.56}, "sites": [["K", "4e", 0, 0.1196, 0.25], ["Li", "4e", 0, 0.7936, 0.25], ["Mg", "8f", 0.1913, 0.4223, 0.1947], ["Br", "8f", 0.1171, 0.2646, 0.0583], ["Br", "8f", 0.1191, 0.0804, 0.6805], ["Br", "8f", 0.1349, 0.4401, 0.4697]]}}, "values": {"formation_energy_eV_per_atom": -1.687, "energy_above_hull_meV_per_atom": 94, "cohesive_energy_eV_per_atom": 3.19, "band_gap_eV": 4.66, "gap_is_direct": false, "least_direct_gap_eV": 4.7, "density_g_per_cm3": 2.98, "volume_Å3_per_atom": 31.97, "magnetic_order": "none", "dimensions_of_bonding": 3, "is_polar": false, "nearest_neighbours_Å": {"Mg–Br": 2.47, "Li–Br": 2.49, "K–Br": 3.16}, "neighbours": {"K": "8 Br (6 at 3.16 to 3.33 and 2 at 3.93 Å) and 2 Li at 3.94 Å", "Li": "4 Br (2 at 2.49 and 2 at 2.58 Å) [LiBr₄, with angles of 98, 105, 108 and 137°]", "Mg": "4 Br at 2.47 to 2.56 Å [MgBr₄ tetrahedron, angles 102 to 120°]", "Br1": "1 Mg at 2.47 Å, 1 Li at 2.49 Å and 1 K at 3.16 Å", "Br2": "1 Mg at 2.49 Å, 1 Li at 2.58 Å and 2 K at 3.23 and 3.33 Å", "Br3": "2 Mg at 2.53 and 2.56 Å (114° apart) and 1 K at 3.93 Å"}, "lowest_mixture_of_other_formulas": [{"formula": "KMgBr3", "space_group": "Pnma", "share_of_atoms": 0.5, "formation_energy_eV_per_atom": -1.839, "structure_is_from": "Alexandria"}, {"formula": "Li2MgBr4", "space_group": "Cmmm", "share_of_atoms": 0.35, "formation_energy_eV_per_atom": -1.727, "structure_is_from": "the Materials Project"}, {"formula": "MgBr2", "space_group": "P-3m1", "share_of_atoms": 0.15, "formation_energy_eV_per_atom": -1.71, "structure_is_from": "the Materials Project"}], "energy_above_that_mixture_meV_per_atom": 94}, "notes_on_the_results": {"notes": ["Through its 4 Br, Li shares corners with 4 Mg. Through its 4 Br, Mg shares corners with 2 Li and 2 Mg (Mg–Br–Mg 114°). That count leaves out K.", "No moments survive from a start with parallel spins.", "The band gap is indirect, from the zone-boundary point k = (1, 0, 0) to Γ. The least direct gap lies at Γ. Here k is in the reciprocal axes of the conventional cell."], "on_the_method": {"known_error": "On compounds with a large volume per atom in our tests, it missed measured formation enthalpies by 0.06 eV per atom and volumes by 1.7% on average. Its competing phases and elements may have used any of our builds. Put on one zero, their energies agreed within 0.13 meV per atom in nine of ten, but about one magnetic run in fifty ended in another state."}}, "run_times": {"relaxation_and_ground_state": ["The learned potential PET-MAD, first guess at the structure, which DFT may not use (20 atoms): 22 s on 4 vCPUs (Intel Xeon).", "r²SCAN+rVV10 single point, 2 runs (20 atoms): 12 s (18 k-points, spin-polarised) and 17 s (75 k-points) on 16 vCPUs (Intel Xeon).", "r²SCAN+rVV10 relaxation, 2 runs (20 atoms, 18 k-points): 4 s (2 steps) and 15 s (7 steps) on 16 vCPUs.", "r²SCAN+rVV10 single point with band energies, 2 runs (20 atoms, 18 k-points): 5 s (bands at 19 k-points) and 12 s (bands at 58 k-points) on 16 vCPUs.", "Together these used 19 vCPU-minutes."]}}